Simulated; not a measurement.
{"formula": "SrCrP2O7", "space_group": "P2_1/c", "property": "electric field gradients and quadrupole couplings", "method": {"name": "r²SCAN+U (U = 1 eV on Cr)", "program": "dft", "known_error": "In our tests on 74 crystals, none a known magnet or with a U, 83 quadrupole couplings lay typically 10% from the measured ones, but small ones can be far off, and in four salts with nearly degenerate d orbitals Fe's Mössbauer splittings were mostly 1.6 to 3 times too large."}, "notes": ["The gradients are for atoms at rest. Vzz is the tensor's principal value of largest size. A coupling is the size of eQVzz/h, for the isotope's tabulated quadrupole moment Q (Stone, IAEA, INDC(NDS)-0833, 2021). A site's number counts its element's sites in the structure's order.", "The gradients are those of the magnetic state, whose order, uneven filling of the orbitals or slight distortion can give a site a gradient or an asymmetry that the structure's symmetry forbids. Where it makes a site's atoms differ, the largest is given. An NQR line leaves out the hyperfine field of that order, which would split it.", "The remaining notes are on the crystal's structure and ground state.", "In our tests on oxides, the gap in r²SCAN with a U missed measured ones by 0.5 eV on average, and was about as often too wide as too narrow.", "r²SCAN+U can choose the wrong magnetic order, or give one to a crystal that really has none."], "caution": "The crystal's structure or ground state is in some doubt; see the notes after the results.", "values": {"sites": {"Sr": {"Vzz_1e21_V_per_m2": -2.3, "asymmetry": 0.51, "isotope": "87Sr", "quadrupole_coupling_size_MHz": 17.0, "highest_NQR_line_MHz": 2.77}, "Cr": {"Vzz_1e21_V_per_m2": -2.62, "asymmetry": 0.33, "isotope": "53Cr", "quadrupole_coupling_size_MHz": 9.52, "highest_NQR_line_MHz": 4.84}, "P1": {"Vzz_1e21_V_per_m2": 5.39, "asymmetry": 0.43}, "P2": {"Vzz_1e21_V_per_m2": 4.61, "asymmetry": 0.37}, "O1": {"Vzz_1e21_V_per_m2": 7.95, "asymmetry": 0.16, "Vzz_axis": "towards a neighbouring P", "isotope": "17O", "quadrupole_coupling_size_MHz": 4.92, "highest_NQR_line_MHz": 1.47}, "O2": {"Vzz_1e21_V_per_m2": 7.75, "asymmetry": 0.12, "Vzz_axis": "towards a neighbouring P", "isotope": "17O", "quadrupole_coupling_size_MHz": 4.8, "highest_NQR_line_MHz": 1.44}, "O3": {"Vzz_1e21_V_per_m2": 8.66, "asymmetry": 0.42, "Vzz_axis": "towards a neighbouring P", "isotope": "17O", "quadrupole_coupling_size_MHz": 5.36, "highest_NQR_line_MHz": 1.56}, "O4": {"Vzz_1e21_V_per_m2": 12.9, "asymmetry": 0.53, "Vzz_axis": "at 26° to its shortest bond (to P)", "isotope": "17O", "quadrupole_coupling_size_MHz": 7.96, "highest_NQR_line_MHz": 2.28}, "O5": {"Vzz_1e21_V_per_m2": 7.89, "asymmetry": 0.45, "Vzz_axis": "towards a neighbouring P", "isotope": "17O", "quadrupole_coupling_size_MHz": 4.88, "highest_NQR_line_MHz": 1.41}, "O6": {"Vzz_1e21_V_per_m2": 8.86, "asymmetry": 0.54, "Vzz_axis": "towards a neighbouring P", "isotope": "17O", "quadrupole_coupling_size_MHz": 5.48, "highest_NQR_line_MHz": 1.57}, "O7": {"Vzz_1e21_V_per_m2": 9.08, "asymmetry": 0.32, "Vzz_axis": "towards a neighbouring P", "isotope": "17O", "quadrupole_coupling_size_MHz": 5.62, "highest_NQR_line_MHz": 1.65}}}, "structure": {"cell": {"a": 5.441, "b": 8.302, "c": 13.639, "beta": 113.18}, "sites": [["Sr", "4e", 0.0081, 0.1574, 0.2215], ["Cr", "4e", 0.3206, 0.6448, 0.6108], ["P", "4e", 0.3285, 0.1973, 0.0141], ["P", "4e", 0.4072, 0.0389, 0.6612], ["O", "4e", 0.1244, 0.1815, 0.9013], ["O", "4e", 0.1842, 0.0616, 0.6995], ["O", "4e", 0.2577, 0.099, 0.0948], ["O", "4e", 0.3149, 0.1165, 0.5448], ["O", "4e", 0.3337, 0.6237, 0.7663], ["O", "4e", 0.3822, 0.6645, 0.472], ["O", "4e", 0.4748, 0.6351, 0.1498]], "relaxed_in": "r²SCAN+U (U = 1 eV on Cr)", "starting_structure": "a measured one from the Crystallography Open Database"}, "ground_state": {"method": "r²SCAN+U", "program": "dft", "energy_above_hull_meV_per_atom": 0, "magnetic_order": "antiferromagnetic"}, "notes_on_the_results": {"notes": ["By Löwdin's projections, O4's p orbital along the axis of Vzz holds 1.48 electrons, and the two across it 1.80 each on average; O6's p orbital along the axis of Vzz holds 1.56 electrons, and the two across it 1.77 each on average; O7's p orbital along the axis of Vzz holds 1.56 electrons, and the two across it 1.78 each on average. These counts move charge from anions to cations, so they compare only between sites with like neighbours, and to about 0.03 electron. In our tests such counts followed large changes of a gradient, but not always those of about 10%.", "The remaining notes are on the crystal's structure and ground state.", "The electrons with a U may settle in several states, and this is the lowest that a search found in this cell."]}, "run_times": {"this_property": ["r²SCAN+U single point with electric field gradients (88 atoms, 36 k-points, spin-polarised): 88 s on 16 vCPUs (AMD EPYC).", "r²SCAN+U single point (88 atoms, 36 k-points, spin-polarised): 2.7 min on 16 vCPUs (AMD EPYC).", "Together these used 66 vCPU-minutes."]}}